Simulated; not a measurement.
{"step": "Al(CH3)3Br* + TiBr3* → Al(CH3)2Br* + Ti(CH3)Br3*", "face": "γ-TiAl(110)", "about": "Part of a network of reactions for the thermal atomic layer deposition of TiAl on itself. The slab was cut from the crystal at rev-vdW-DF2's lattice (a = 2.808, c = 4.064 Å), and is 8.4 Å thick, with its lowest 57% of atoms held and Al outermost. Its indices are those of the usual four-atom cell, whose a is √2 times that one. In rev-vdW-DF2 it had the lowest surface energy, by only 1 to 3%, of 8 endings of 5 low-index faces that aren't polar, each in its smallest cell, at chemical potentials midway between those of the film's equilibria with its two neighbouring solids. In rev-vdW-DF2's tests of this slab with Cl, CO and an adatom, a finer k-mesh than the energies' moved an energy of adsorption by up to 0.02 eV (1.3%), a wider cell (where the site was the same) by 0.02 eV (1.4%), and more held layers by 0.09 eV (6.0%), where the percentages are of those energies' mean size. The film is taken to be this form of the crystal, though it may grow in another, or be amorphous. The clean slab has no moment in rev-vdW-DF2, but r²SCAN+rVV10 has a magnetic state that is 5 meV an atom lower, which isn't used.", "method": "Plane-wave PAW DFT in our DFT code. rev-vdW-DF2 made the structures and vibrations, from starts that learned potentials proposed, and r²SCAN+rVV10, optB88-vdW and RPBE are single points on those structures. optB88-vdW is close kin to rev-vdW-DF2, so their agreement shows little, and RPBE has no dispersion, so it binds large fragments too weakly. A star marks what is adsorbed. Each fragment is alone in its cell on a clean face, where a film that grows is crowded and rough. Energies are electronic, with no zero-point energy unless they say so. The slab is Al48Ti36, with its lowest 48 atoms held, in a cell of 1.37 nm² by 27.5 Å, with a dipole correction. Its k-mesh is 2×2 shifted for structures and 3×3 for energies, which are extrapolated from a Gaussian smearing of 0.2 eV. Each energy had a search for lower electronic states. rev-vdW-DF2's also tested for a magnet, and the other methods have spin only where it found one. Wavenumbers are with the slab held still, so by the reduced mass the stretch of a bond to one of its atoms is too low, by up to about half where that atom is much the lighter. Reactants and products are each at their lowest found, and apart, from runs that aren't among those timed here. Atoms count as bonded within 1.22 times the sum of their covalent radii plus 0.1 Å, and hollows of different stacking aren't told apart.", "search": "The learned potential PET-MAD began 18 scans and 40 guesses with the bonds half made, and refined the lowest. Another learned potential climbed from 32 copies of the lowest tops. DFT tried 4 of the lowest paths, and a lower one may exist. Moves between sites and conformers are taken to be faster than the step. One calculator jumped between all these structures, which is the likely cause of any warning on its trajectory's energy.", "known_errors": ["Against 15 barriers of small molecules on Ru, Rh, Ir and NiAl, derived from measurements (three are those of functionals that match molecular beams, one of them RPBE), the mean absolute error was 0.41 eV (46% of the mean size) in rev-vdW-DF2, 0.50 (55%) in r²SCAN+rVV10, 0.35 (39%) in optB88-vdW and 0.16 (18%) in RPBE. On average rev-vdW-DF2 put the 7 from the gas 0.56 eV (77%) too low, the 5 splittings on the surface 0.29 eV (31%) too low and the 3 recombinations 0.28 eV (22%) too high. In rev-vdW-DF2, 29 differences between them of over 0.2 eV (0.87 on average) were 58% off, and 86% had the right sign. So rev-vdW-DF2 missed our pass mark (0.2 eV and 25%, with differences under 50% off and 85% right in sign). RPBE met it. Trends between faces are barely tested. No measured case had a halogen, a precursor or a large ligand, or was on Mo or a silicide.", "In all 26 whole reactions that were checked against tabulated enthalpies (of metal halides, carbonyls and RuO₄), all four methods put the way from the gaseous precursor to the film too far uphill, by a mean 1.6 to 1.9 eV a molecule (47% to 57% of the mean size). Their spread doesn't show this error, and how it's shared among the steps is unknown.", "A random 162 steps were searched again on PET-MAD alone, about three times as hard and from another seed. In rev-vdW-DF2 its top was over 0.1 eV lower (about 14% of a typical barrier) in 24, and that much higher in 11. Only 10 of the lower ones were converged saddles that lead to the products, and those were at most 0.5 eV lower.", "As a test of the program alone, VASP made r²SCAN+rVV10 single points on the same structures for 1099 steps of smaller fragments without spin. Its barriers differed from our DFT code's by a mean 0.004 eV (0.6% of their mean size), and by at most 0.03."], "outcome": "On the lowest proposed path DFT couldn't converge this step's saddle, so the barrier is only an estimate, which may be too high or too low. The top is no stationary point: DFT relaxed it with its reacting coordinates held where PET-MAD's path was highest, and with springs on any other bond within the adsorbate that was about to part. ", "reaction_energy_eV": {"rev-vdW-DF2": -0.81, "r²SCAN+rVV10": -1.0, "optB88-vdW": -0.69, "RPBE": -0.37, "range": "0.63 eV, 88% of their mean size (0.31 eV without RPBE)", "signs": "agree"}, "in_rev-vdW-DF2": {"apart": {"Al(CH3)3Br*": "Br to 1 Al; C to 1 Al", "TiBr3*": "Ti to 4 Al and 1 Ti; Br to 1 Al (×3)", "Al(CH3)2Br*": "Al to 4 Al and 1 Ti; Br to 1 Al; C to 1 Al", "Ti(CH3)Br3*": "Ti to 4 Al and 1 Ti; Br to 1 Al (×3); C to 1 Al"}, "at_the_top": {"bonds_to_the_slab_Å": {"Br2–Al(s)": [2.95], "C11–Al(s)": [2.17], "Ti15–Ti(s)": [2.74], "Ti15–Al(s)": [2.76, 2.92, 2.98, 3.01], "Br16–Al(s)": [2.48], "Br17–Al(s)": [2.57], "Br18–Al(s)": [2.64]}, "own_bonds_Å": {"Al1–Br2": 2.36, "Al1–C3": 1.95, "Al1–C7": 1.95, "C11–Ti15": 2.37, "Ti15–Br16": 2.69, "Ti15–Br17": 2.6, "Ti15–Br18": 2.56}, "bader_charge_e": -1.71, "bader_charges_e": {"Al1": 2.21, "Br2": -0.81, "C3": -0.73, "C7": -0.75, "C11": -0.66, "Ti15": 1.14, "Br16": -0.73, "Br17": -0.69, "Br18": -0.68}, "work_function_eV": {"clean": 4.29, "with_it": 4.21}, "d_band_centre_of_the_bonded_atoms_when_clean_eV": 1.13, "largest_move_of_a_slab_atom_Å": 0.17, "wavenumbers_cm-1": "6i 24 32 40 46 51 55 73 78 93 96 104 110 113 126 130 136 137 150 163 171 197 224 251 254 287 303 386 558 587 590 627 682 704 714 740 1153 1177 1187 1321 1371 1390 1392 1400 1404 2814 2909 2921 2936 2986 2990 3004 3015 3026", "structure_Å": "Al1 0.00 0.00 4.06; Br2 1.44 -1.52 2.98; C3 -1.06 -0.73 5.52; H4 -1.91 -0.07 5.75; H5 -0.44 -0.81 6.44; H6 -1.45 -1.73 5.29; C7 0.53 1.84 3.67; H8 0.04 2.56 4.33; H9 1.62 1.93 3.79; H10 0.29 2.12 2.63; C11 -2.43 -0.72 2.32; H12 -2.28 -1.80 2.50; H13 -1.45 -0.21 2.35; H14 -3.01 -0.36 3.20; Ti15 -4.32 0.50 1.57; Br16 -6.29 1.99 2.61; Br17 -2.83 2.40 2.54; Br18 -5.68 -1.45 2.52; Al(s) 1.63 -0.86 0.11; Al(s) -2.36 -0.84 0.16; Ti(s) -4.42 0.55 -1.17; Al(s) -6.52 -0.86 0.09; Al(s) -2.33 2.00 0.05; Al(s) -6.54 1.94 0.14"}}, "doubts": ["Some of these results are doubtful; see the notes after them."], "notes_on_the_results": {"doubts": ["TiBr3* has a moment, but r²SCAN+rVV10 would make the whole slab a magnet. So that method ran without spin, and its energy includes rev-vdW-DF2's change with spin, of -0.00 eV.", "TiBr3* has a moment in RPBE that differs from rev-vdW-DF2's by over 2 μB, so that energy may include the slab's own magnetism."]}, "run_times": ["a search for a fragment's poses with the learned potential PET-MAD (98 atoms): 1,285 s on 16 vCPUs (Intel Xeon).", "a search for a step's saddles with the learned potential PET-MAD (102 atoms): 1,887 s on 16 vCPUs (AMD EPYC).", "rev-vdW-DF2 search for a saddle and its ends in our DFT code, with the learned potential PET-MAD choosing the steps (102 atoms): 3,420 s on 16 vCPUs (AMD EPYC).", "rev-vdW-DF2 relaxation of a slab in our DFT code (84 atoms): 24 s on 16 vCPUs (AMD EPYC).", "rev-vdW-DF2 single point on a slab in our DFT code, with a search for lower electronic states, 3 runs (84 to 102 atoms): 22 to 810 s each on 16 vCPUs (AMD EPYC, Intel Xeon).", "r²SCAN+rVV10 single point on a slab in our DFT code, with a search for lower electronic states, 2 runs (84 to 102 atoms): 122 to 266 s each on 16 vCPUs (AMD EPYC, Intel Xeon).", "optB88-vdW single point on a slab in our DFT code, with a search for lower electronic states, 2 runs (84 to 102 atoms): 37 to 215 s each on 16 vCPUs (AMD EPYC, Intel Xeon).", "RPBE single point on a slab in our DFT code, with a search for lower electronic states, 2 runs (84 to 102 atoms): 27 to 137 s each on 16 vCPUs (AMD EPYC, Intel Xeon).", "searches for saddles and their ends with a learned potential, and not DFT (102 atoms): 53 s on one shared H100.", "rev-vdW-DF2 force constants of an adsorbate by finite differences in our DFT code, 3 runs (102 atoms): 475 to 1,632 s each on 16 vCPUs (AMD EPYC, Intel Xeon)."]}